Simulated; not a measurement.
{"formula": "Ni4RhAl5", "space_group": "P4/mmm", "property": "Bader charges", "method": {"name": "r²SCAN, with Bader's analysis of the density", "program": "our DFT code", "known_error": "In our tests on over 100 crystals, our DFT code's and VASP's mean charges of an element differed by 0.01 e in the median, and by about 0.3 e at most, in perchlorates, where our DFT code's match a calculation with all the electrons."}, "notes": ["Sites are numbered by element in the order of the structure's list, and are given only where an element's atoms differ by 0.05 e or more.", "A Bader charge is not an oxidation state: in a salt it's usually smaller, and in an alloy it also counts how the atoms share the space.", "Our own script averages the atoms' charges, and gives any maximum of the density on a bond between two like atoms of a non-metal or metalloid to those atoms.", "Electrons between the atoms, as in an electride, count as an atom's unless the density has a maximum there."], "values": {"mean_charges_e": {"Ni": -1.84, "Rh": -2.21, "Al": 1.91}, "charges_of_unlike_sites_e": {"Al1": 1.85, "Al2": 2.0, "Al3": 1.85}, "mean_basin_volumes_Å3": {"Ni": 17.7, "Rh": 21.4, "Al": 5.7}}, "structure": {"cell": {"a": 2.892, "c": 14.414}, "sites": [["Ni", "2g", 0, 0, 0.2052], ["Ni", "2g", 0, 0, 0.4016], ["Rh", "1a", 0, 0, 0], ["Al", "1d", 0.5, 0.5, 0.5], ["Al", "2h", 0.5, 0.5, 0.1073], ["Al", "2h", 0.5, 0.5, 0.3037]], "relaxed_in": "r²SCAN", "starting_structure": "a calculated one from the Alexandria database"}, "ground_state": {"method": "r²SCAN", "program": "our DFT code", "energy_above_hull_meV_per_atom": 11, "magnetic_order": "none"}, "run_times": {"this_property": ["Our DFT code, r²SCAN single point with Bader charges (10 atoms, 864 k-points): 27 s on 4 vCPUs (AMD EPYC)."]}}